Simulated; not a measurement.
{"formula": "Rb2Mg3SnAs4", "space_group": "Cm", "property": "relaxed structure and formation energy", "method": {"name": "r²SCAN+rVV10", "program": "dft"}, "notes": ["A learned potential took the relaxation's first steps, and DFT finished it. No distortion of lower symmetry was looked for, except any that an order of spins or orbitals brings, so the crystal may be unstable against one.", "The values with spin–orbit coupling rest on a further run, with no atom moved. All the others leave it out.", "The hull is built from a list of measured and predicted phases of these elements, in the same method. Most of those were relaxed by a learned potential and then loosely by DFT, which in a few left the potential's cell as it was.", "A label such as Rb1 counts that element's sites, in the structure's order.", "Our list of phases has no other structure of this formula, so none was compared."], "caution": "Some of these results are doubtful; see the notes after them.", "values": {"formation_energy_eV_per_atom": -0.688, "energy_above_hull_meV_per_atom": 0, "cohesive_energy_eV_per_atom": 2.97, "band_gap_eV": 0.0, "states_at_fermi_level_per_eV_per_atom": 0.012, "unenhanced_sommerfeld_coefficient_mJ_per_K2_per_mol_of_atoms": 0.03, "density_g_per_cm3": 3.9, "volume_Å3_per_atom": 28.21, "magnetic_order": "none", "formation_energy_with_spin_orbit_eV_per_atom": -0.688, "band_gap_with_spin_orbit_eV": 0.0, "states_at_fermi_level_with_spin_orbit_per_eV_per_atom": 0.013, "dimensions_of_bonding": 3, "is_polar": true, "nearest_neighbours_Å": {"Mg–As": 2.57, "Sn–As": 2.61, "Rb–As": 3.42}, "neighbours": {"Rb1 and Rb2": "6 As at 3.42 to 3.57 Å [RbAs₆ octahedron, angles 75 to 104°]", "Mg1": "4 As (1 at 2.57, 2 at 2.65 and 1 at 2.88 Å), 1 Mg at 3.19 Å and 2 Sn at 3.35 Å [MgAs₄ tetrahedron, uneven bonds, angles 101 to 116°]", "Mg2": "4 As (3 at 2.65 and 1 at 2.79 Å) [MgAs₄ tetrahedron, angles 106 to 112°]", "Mg3": "4 As (2 at 2.59, 1 at 2.68 and 1 at 2.91 Å), 2 Mg at 3.13 Å and 1 Sn at 3.28 Å [MgAs₄ tetrahedron, uneven bonds, angles 100 to 116°]", "Sn": "4 As (1 at 2.61, 1 at 2.62 and 2 at 2.73 Å) and 3 Mg (1 at 3.28 and 2 at 3.35 Å) [SnAs₄ tetrahedron, angles 106 to 113°]", "As1": "4 Mg (1 at 2.57, 2 at 2.59 and 1 at 2.65 Å) and 3 Rb (1 at 3.42 and 2 at 3.47 Å)", "As2": "2 Sn at 2.73 Å, 2 Mg at 2.79 and 2.88 Å and 3 Rb (1 at 3.56 and 2 at 3.57 Å)", "As3 and As4": "1 Sn at 2.61 to 2.62 Å, 3 Mg at 2.65 to 2.91 Å and 3 Rb at 3.52 to 3.57 Å"}, "shortest_distances_of_other_pairs_Å": {"Rb–Mg": 3.92}, "lowest_mixture_of_other_formulas": [{"formula": "Rb2Mg5As4", "space_group": "Cmcm", "share_of_atoms": 0.57, "formation_energy_eV_per_atom": -0.829, "structure_is_by_analogy": true}, {"formula": "RbSn3As3", "space_group": "Pnma", "share_of_atoms": 0.233, "formation_energy_eV_per_atom": -0.33, "structure_is_from": "the Materials Project"}, {"formula": "RbMgAs", "space_group": "P4/nmm", "share_of_atoms": 0.122, "formation_energy_eV_per_atom": -0.837, "structure_is_by_analogy": true}, {"formula": "Rb3As7", "space_group": "P2_1/c", "share_of_atoms": 0.074, "formation_energy_eV_per_atom": -0.455, "structure_is_from": "the Materials Project"}], "energy_above_that_mixture_meV_per_atom": -3}, "structure": {"cell": {"a": 18.457, "b": 4.397, "c": 7.634, "beta": 114.41}, "sites": [["Rb", "2a", 0, 0, 0], ["Rb", "2a", 0.4961, 0, 0.4916], ["Mg", "2a", 0.1791, 0, 0.5224], ["Mg", "2a", 0.293, 0, 0.9707], ["Mg", "2a", 0.6771, 0, 0.9968], ["Sn", "2a", 0.8017, 0, 0.4521], ["As", "2a", 0.1357, 0, 0.8017], ["As", "2a", 0.3503, 0, 0.6848], ["As", "2a", 0.6459, 0, 0.3092], ["As", "2a", 0.8503, 0, 0.1758]], "relaxed_in": "r²SCAN+rVV10", "before_relaxation": {"source": "a calculated one, made by putting other elements into a structure from the Materials Project or the Crystallography Open Database and relaxing it with the learned potential PET-OMat", "space_group": "Cm", "cell": {"a": 18.78, "b": 4.477, "c": 7.737, "beta": 114.29}, "sites": [["Rb", "2a", 0, 0, 0], ["Rb", "2a", 0.4942, 0, 0.4902], ["Mg", "2a", 0.1793, 0, 0.5222], ["Mg", "2a", 0.2901, 0, 0.9692], ["Mg", "2a", 0.6768, 0, 0.9956], ["Sn", "2a", 0.8006, 0, 0.4539], ["As", "2a", 0.1341, 0, 0.8001], ["As", "2a", 0.3477, 0, 0.6837], ["As", "2a", 0.6452, 0, 0.3088], ["As", "2a", 0.8471, 0, 0.1712]]}}, "notes_on_the_results": {"notes": ["The states at the Fermi level are averaged over about 0.1 eV. The mesh of k-points doesn't resolve so few, so they and the Sommerfeld coefficient are only rough.", "Through its 4 As, Mg1 shares edges with 1 Mg and 2 Sn, and corners with 6 Mg (Mg–As–Mg 111 to 118°). Through its 4 As, Mg2 shares edges with 3 Mg, and corners with 2 Mg (Mg–As–Mg 112°) and 4 Sn. Through its 4 As, Mg3 shares edges with 2 Mg and 1 Sn, and corners with 6 Mg (Mg–As–Mg 111 to 118°). Through its 4 As, Sn shares edges with 3 Mg, and corners with 4 Mg and 2 Sn (Sn–As–Sn 107°). That count leaves out Rb.", "The formation energy is relative to bcc Rb, hcp Mg, grey Sn and grey As.", "The relaxed crystal is itself among the listed phases, one built by analogy with a form of Rb₂Cd₃SnAs₄.", "No moments survive from a start with parallel spins.", "Any gap is under 0.05 eV, as the valence and conduction bands touch or nearly do. They are at most 0.04 eV apart.", "With spin–orbit coupling any gap is at most 0.03 eV.", "Its bands, in r²SCAN+rVV10, touch or overlap only slightly, and that functional can close a real gap."], "on_the_method": {"known_error": "On compounds with a large volume per atom in our tests, it missed measured formation enthalpies by 0.06 eV per atom and volumes by 1.7% on average. Its competing phases and elements may have used any of our builds. Put on one zero, their energies agreed within 0.13 meV per atom in nine of ten, but about one magnetic run in fifty ended in another state."}}, "run_times": {"relaxation_and_ground_state": ["The learned potential PET-MAD, first guess at the structure, which DFT may not use (10 atoms): 8 s on 4 vCPUs (AMD EPYC).", "r²SCAN+rVV10 single point, 2 runs (10 atoms): 39 s (36 k-points, spin-polarised) and 41 s (135 k-points, light settings) on 4 vCPUs (Intel Xeon).", "r²SCAN+rVV10 single point, 2 runs (10 atoms): 10 s (135 k-points, spin-polarised, light settings) and 32 s (405 k-points) on 16 vCPUs.", "r²SCAN+rVV10 relaxation (10 atoms, 135 k-points, 7 steps): 17 s on 16 vCPUs (AMD EPYC).", "r²SCAN+rVV10 single point with band energies, 3 runs (10 atoms, 200 k-points): from 8 s (bands at 5 k-points) to 27 s (bands at 241 k-points) on 16 vCPUs, summing to 43 s.", "r²SCAN+rVV10 single point with density of states (10 atoms, 80 k-points, 640-point k-mesh for the density of states): 17 s on 16 vCPUs (AMD EPYC).", "r²SCAN+rVV10+SOC single point with density of states (10 atoms, 80 k-points, 640-point k-mesh for the density of states): 4.2 min on 16 vCPUs (Intel Xeon).", "r²SCAN+rVV10+SOC single point with band energies (10 atoms, 80 k-points, bands at 10 k-points): 18 s on 16 vCPUs (AMD EPYC).", "Together these used 1.8 vCPU-hours."]}}